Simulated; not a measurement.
{"formula": "MnInCr2O6", "space_group": "P1", "property": "magnetic ground state among collinear orders", "method": {"name": "r²SCAN+U (U = 1.7 eV on Mn and 1 eV on Cr)", "program": "dft", "known_error": "On oxides and halides with a U in our tests, it told rightly whether a magnet has a net moment or is an antiferromagnet in 158 of 184, missed measured ordered moments by 0.3 μB on average, and gave an order to 10 of 11 that really have none. Its competing phases and elements may have used any of our builds. Put on one zero, their energies agreed within 0.13 meV per atom in nine of ten, but about one magnetic run in fifty ended in another state."}, "notes": ["The moments are spins alone, and a site's is that within a sphere whose radius is about 0.4 of its atom's shortest bond.", "A label such as Cr1 counts that element's sites, in the structure's order.", "In our tests on oxides, the gap in r²SCAN with a U missed measured ones by 0.5 eV on average, and was about as often too wide as too narrow."], "caution": "Some of these results are doubtful; see the notes after them.", "structure": {"cell": {"a": 5.104, "b": 5.131, "c": 5.41, "alpha": 62.08, "beta": 63.43, "gamma": 61.38}, "sites": [["Mn", "1a", 0, 0, 0], ["In", "1a", 0.491, 0.4871, 0.5351], ["Cr", "1a", 0.2044, 0.2034, 0.3921], ["Cr", "1a", 0.6962, 0.6982, 0.908], ["O", "1a", 0.0674, 0.4019, 0.7084], ["O", "1a", 0.2999, 0.9269, 0.1764], ["O", "1a", 0.4313, 0.8316, 0.6691], ["O", "1a", 0.5749, 0.3242, 0.1839], ["O", "1a", 0.8312, 0.0683, 0.6983], ["O", "1a", 0.9254, 0.5991, 0.182]], "relaxed_in": "r²SCAN+U (U = 1.7 eV on Mn and 1 eV on Cr)", "starting_structure": "a calculated one from the Alexandria database"}, "values": {"magnetic_order": "antiferromagnetic", "kind_of_order_is_decided_in_this_method": true, "net_moment_μB_per_formula_unit": 0.0, "site_moments_μB": {"Mn": [3.41, -3.41], "Cr1": [2.38, -2.38], "Cr2": [2.4, -2.4], "O2": [0.03, -0.03], "O3": [0.06, -0.06], "O4": [0.05, -0.05]}, "list_of_orders": [{"order": "spins opposed in all of the Cr1–Mn pairs at 2.80 Å, all of the Cr2–Mn pairs at 2.98 Å, half at 3.03 Å, half of the Cr1–Cr2 pairs at 3.69 Å, half at 3.76 Å, none at 3.81 Å and none at 3.84 Å", "energy_meV_per_magnetic_atom": -6.8}, {"order": "the ground state's order (spins opposed in all of the Cr1–Mn pairs at 2.80 Å, all of the Cr2–Mn pairs at 2.98 Å, none at 3.03 Å, half of the Cr1–Cr2 pairs at 3.69 Å, half at 3.76 Å, none at 3.81 Å and all at 3.84 Å)", "energy_meV_per_magnetic_atom": -6.5}, {"order": "spins opposed in none of the Cr1–Mn pairs at 2.80 Å, all of the Cr2–Mn pairs at 2.98 Å, none at 3.03 Å, half of the Cr1–Cr2 pairs at 3.69 Å, none at 3.76 Å, all at 3.81 Å and none at 3.84 Å", "energy_meV_per_magnetic_atom": -3.5}, {"order": "parallel spins", "energy_meV_per_magnetic_atom": 0}, {"order": "Cr opposed to Mn (spins opposed in all of the Cr1–Mn pairs at 2.80 Å, all of the Cr2–Mn pairs at 2.98 Å, all at 3.03 Å, none of the Cr1–Cr2 pairs at 3.69 Å, none at 3.76 Å, none at 3.81 Å and none at 3.84 Å)", "energy_meV_per_magnetic_atom": 5.0}, {"order": "spins opposed in all of the Cr1–Mn pairs at 2.80 Å, none of the Cr2–Mn pairs at 2.98 Å, none at 3.03 Å, all of the Cr1–Cr2 pairs at 3.69 Å, all at 3.76 Å, all at 3.81 Å and all at 3.84 Å", "energy_meV_per_magnetic_atom": 7.5}]}, "ground_state": {"method": "r²SCAN+U", "program": "dft", "energy_above_hull_meV_per_atom": 69}, "notes_on_the_results": {"notes": ["By their coarse meshes of k-points, the list's energies can be several meV off.", "Spins are opposed in all of the Cr1–Mn pairs at 2.78 Å and in all of the Cr2–Mn pairs at 2.96 Å. The spins form (1 1 −1) layers 1.2 Å apart, two up and two down. The pairs that O bridges at over 140° are Cr–O–Cr at 3.75 Å (143°) and 3.85 Å (141°), all opposed; and Cr–O–Cr at 3.80 Å (141°), all parallel.", "This is the lowest state found from 32 collinear starts. The list's distances and energies, per Mn or Cr atom, are from rougher runs with fewer k-points, on the structure relaxed from parallel spins. With the two compared states relaxed and with the full k-points, this state lies 8.5 meV per Mn or Cr atom below parallel spins. The order that is lowest in the list has no final run to set against this one, so the pattern of the opposed spins is in doubt. The list leaves out further states, from −2.2 up.", "The electrons with a U may settle in several states, and this is the lowest that a search found in this cell."]}}